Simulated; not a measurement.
{"formula": "Ba3ZnSb2O9", "space_group": "P6_3/mmc", "property": "relaxed structure and ground state", "method": {"name": "PBE+D3", "program": "dft", "in_general": "The crystal is relaxed with density functional theory in a plane-wave PAW code, using PBE+D3, with spin. That is PBE, a GGA functional, with the D3(BJ) correction for dispersion forces. DFT starts from a learned potential's guess (PET-MAD or PET-OMat) where that lies near the starting structure, and from the starting structure too where the guess goes far. A few collinear magnetic orders are tried wherever a moment survives, and the relaxation keeps the starting symmetry unless such an order lowers it. All this is at 0 K, for perfectly ordered crystals, without zero-point energy, spin–orbit coupling or a Hubbard U."}, "structure": {"cell": {"a": 5.873, "c": 14.565}, "sites": [["Ba", "2b", 0, 0, 0.25], ["Ba", "4f", "1/3", "2/3", 0.0876], ["Zn", "2a", 0, 0, 0], ["Sb", "4f", "1/3", "2/3", 0.6516], ["O", "6h", 0.5163, 0.0326, 0.25], ["O", "12k", 0.1683, 0.3366, 0.5839]], "relaxed_in": "PBE+D3", "starting_structure": "a measured one from the Crystallography Open Database", "before_relaxation": {"space_group": "P6_3/mmc", "cell": {"a": 5.854, "c": 14.45}, "sites": [["Ba", "2b", 0, 0, 0.25], ["Ba", "4f", "1/3", "2/3", 0.0898], ["Zn", "2a", 0, 0, 0], ["Sb", "4f", "1/3", "2/3", 0.6518], ["O", "6h", 0.5191, 0.0382, 0.25], ["O", "12k", 0.1693, 0.3386, 0.5843]]}}, "values": {"volume_Å3_per_atom": 14.5, "density_g_per_cm3": 6.6, "formation_energy_eV_per_atom": -2.153, "band_gap_eV": 2.24, "least_direct_gap_eV": 2.24, "magnetic_order": "none"}, "measured": ["Measured at an unlisted temperature: a = 5.854 Å and c = 14.450 Å (Lufaso et al., Chemistry of Materials, 2005; COD 4000605). The relaxed volume is 1.4% larger. In the measured cell, the relaxed fractional coordinates put every atom within 0.04 Å of its measured place."], "notes_on_the_results": {"notes": ["Relaxed Ba₃ZnSb₂O₉: space group P6_3/mmc, 30 atoms in the primitive cell, 14.50 Å³ per atom, 6.60 g/cm³", "Neighbours: Ba1 has 12 O (6 at 2.94 and 6 at 2.96 Å) [BaO₁₂ anticuboctahedron]. Ba2 has 12 O (6 at 2.94 and 6 at 3.01 Å) [BaO₁₂ cuboctahedron]. Zn has 6 O at 2.10 Å [ZnO₆ octahedron]. Sb has 6 O (3 at 1.95 and 3 at 2.10 Å) [SbO₆ octahedron, angles 78 to 97°]. O1 has 2 Sb at 2.10 Å (86° apart) and 4 Ba (2 at 2.94 and 2 at 3.01 Å). O2 has 1 Sb at 1.95 Å, 1 Zn at 2.10 Å (Sb–O–Zn 175°) and 4 Ba (2 at 2.94, 1 at 2.96 and 1 at 3.01 Å). The shortest Sb–Sb distance is 2.87 Å, Ba–Sb 3.48 Å and Ba–Zn 3.62 Å.", "Formation energy: −2.153 eV per atom, from bcc Ba (space group Im-3m), hcp Zn (space group P6_3/mmc), rhombohedral Sb (space group R-3m) and O₂ molecules.", "Magnetism: no moments survive from a start with parallel spins.", "Band gap (PBE+D3): 2.24 eV, direct, at Γ."]}, "run_times": {"this_calculation": ["PBE+D3 single point, 2 runs (30 atoms): 15 s (32 k-points, spin-polarised) and 27 s (147 k-points) on 4 vCPUs.", "PBE+D3 relaxation (30 atoms, 32 k-points, 6 steps): 20 s on 4 vCPUs (Intel Xeon).", "PBE+D3 single point with band energies (30 atoms, 32 k-points, bands at 40 k-points): 18 s on 16 vCPUs (Intel Xeon).", "PBE+D3 single point with band energies (30 atoms, 32 k-points, bands at 3 k-points): 15 s on 4 vCPUs (Intel Xeon).", "s-dftd3, D3 dispersion energies at several volumes (30 atoms): 1 s on 4 vCPUs (Intel Xeon).", "Together these used 10 vCPU-minutes."]}}